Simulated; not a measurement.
{"formula": "KAg2PS4", "space_group": "I-42m", "property": "relaxed structure and ground state", "method": {"name": "BLYP", "program": "dft", "in_general": "The crystal is relaxed with density functional theory in a plane-wave PAW code, using BLYP, a GGA functional, with spin. DFT starts from a learned potential's guess (PET-MAD or PET-OMat) where that lies near the starting structure, and from the starting structure too where the guess goes far. A few collinear magnetic orders are tried wherever a moment survives, and the relaxation keeps the starting symmetry unless such an order lowers it. All this is at 0 K, for perfectly ordered crystals, without zero-point energy, spin–orbit coupling, a Hubbard U or long-range dispersion forces."}, "values": {"volume_Å3_per_atom": 25.43, "density_g_per_cm3": 3.38, "formation_energy_eV_per_atom": -0.511, "band_gap_eV": 1.18, "least_direct_gap_eV": 1.81, "magnetic_order": "none"}, "structure": {"cell": {"a": 6.695, "c": 9.078}, "sites": [["K", "2a", 0, 0, 0], ["Ag", "4d", 0, 0.5, 0.25], ["P", "2b", 0, 0, 0.5], ["S", "8i", 0.1818, 0.1818, 0.3679]], "relaxed_in": "BLYP", "starting_structure": "a measured one from the Crystallography Open Database", "before_relaxation": {"space_group": "I-42m", "cell": {"a": 6.647, "c": 8.169}, "sites": [["K", "2a", 0, 0, 0], ["Ag", "4d", 0, 0.5, 0.25], ["P", "2b", 0, 0, 0.5], ["S", "8i", 0.1813, 0.1813, 0.3602]]}}, "measured": ["Measured at an unlisted temperature: a = 6.647 Å and c = 8.169 Å (Wu and Bensch, Journal of Solid State Chemistry, 2008; COD 1509658). The relaxed volume is 12.7% larger. In the measured cell, the relaxed fractional coordinates put every atom within 0.07 Å of its measured place."], "notes_on_the_results": {"notes": ["Relaxed KAg₂PS₄: space group I-42m, 8 atoms in the primitive cell, 25.43 Å³ per atom, 3.38 g/cm³", "Neighbours: K has 8 S (4 at 3.24 and 4 at 3.76 Å). Ag has 4 S at 2.68 Å [AgS₄, with angles of 99 and 133°]. P has 4 S at 2.10 Å. S has 1 P at 2.10 Å, 2 Ag at 2.68 Å and 2 K at 3.24 and 3.76 Å.", "Formation energy: −0.511 eV per atom, from bcc K (space group Im-3m), fcc Ag (space group Fm-3m), black P (space group Cmce; measured enthalpies start from red P or else from white P, which lies higher) and orthorhombic S₈ (space group Fddd).", "Magnetism: no moments survive from a start with parallel spins.", "Band gap (BLYP): 1.18 eV, indirect, from the zone-boundary point k = (0.5, 0, 0.5) to Γ. The least direct gap is 1.81 eV, at Γ. Here k is in the reciprocal axes of the conventional cell."]}, "run_times": {"this_calculation": ["BLYP single point, 2 runs (8 atoms): 6 s (75 k-points, spin-polarised) and 7 s (192 k-points) on 4 vCPUs (Intel Xeon).", "BLYP relaxation, 2 runs (8 atoms, 75 k-points): 9 s (7 steps) and 19 s (2 steps) on 4 vCPUs (Intel Xeon).", "BLYP single point with band energies, 2 runs (8 atoms, 75 k-points): 9 s (bands at 59 k-points) and 25 s (bands at 29 k-points) on 4 vCPUs.", "Together these used 5.0 vCPU-minutes."]}}